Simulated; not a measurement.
{"formula": "HfCoRhPt", "space_group": "Pmmm", "property": "optical response and colour of a metal", "method": {"name": "r²SCAN", "program": "dft", "known_error": "In our tests on 21 metals, its reflectance near 633 nm missed the measured one by 4 percentage points in the median, but by 19 to 28 in copper, TiN and AuAl₂, and in an earlier test by 38 in VN."}, "notes": ["The spectrum is that of independent particles, without local fields or spin–orbit coupling. The free electrons' damping isn't calculated, but taken as 0.1 eV. The transitions between bands are smeared by 0.1 eV, and their lifetimes, which would smooth peaks and dips, are left out.", "A reflectance is a flat surface's at normal incidence, and the colour is that of its mirror reflection in daylight. They and ε are means over polarisations. The film is free-standing and has that mean ε, and the sunlight is AM1.5G. The sphere is far smaller than the wavelength, and a value for a range is a mean over photon energy.", "These are the figures of the magnetic order that is given, and can change much with that order. The plasma energy and colour can be far off if the moments are false.", "The lowest plasmon is taken as the first energy at which ε₁ rises through zero with an ε₂ under 2, or under 5 if that zero is sharp. The strongest peak of energy loss can lie far higher. Over 8 eV ε₁ often grazes zero, so the plasmon can be many eV wide, and another zero could have counted. Its energy hasn't been tested against measurement.", "The remaining notes are on the crystal's structure and ground state.", "r²SCAN puts the magnetic metals Cr, Fe and Co too low in energy beside many of their compounds, so one that has been made can seem unstable, most of all where that element is among its competing phases.", "r²SCAN can give a metal moments that are too large, or that the real one lacks, and can choose the wrong order."], "values": {"unscreened_plasma_energy_of_free_electrons_eV": 4.46, "least_unscreened_plasma_energy_over_polarisations_eV": 4.14, "polarisation_of_plasmon_and_onset": "along c", "lowest_plasmon_eV": 9.29, "interband_onset_eV": null, "reflectance_percent": {"450 nm": 57, "550 nm": 53, "633 nm": 52, "650 nm": 52}, "permittivity_at_633_nm": {"ε1": 16, "ε2": 25}, "interband_ε2": {"0.5 eV": 14, "0.75 eV": 19, "1 eV": 19, "1.25 eV": 21, "1.5 eV": 20, "2 eV": 25, "3 eV": 25, "5 eV": 10}, "colour_CIELAB": {"L*": 78, "a*": 0, "b*": -3, "C*": 3}, "sunlight_absorbed_by_an_opaque_piece_percent": 46, "daylight_through_a_10_nm_film_percent": 16, "width_of_hyperbolic_range_eV": 0.0, "absorption_of_a_small_sphere_in_water_um2_per_um3": {"400 to 700 nm": 8.0, "700 to 1350 nm": 4.2}, "mean_interband_ε2_from_800_to_2500_nm": 19}, "structure": {"cell": {"a": 3.798, "b": 3.969, "c": 3.959}, "sites": [["Hf", "1a", 0, 0, 0], ["Co", "1g", 0, 0.5, 0.5], ["Rh", "1f", 0.5, 0.5, 0], ["Pt", "1d", 0.5, 0, 0.5]], "relaxed_in": "r²SCAN", "starting_structure": "a calculated one from the Alexandria database"}, "ground_state": {"method": "r²SCAN", "program": "dft", "energy_above_hull_meV_per_atom": 20, "magnetic_order": "ferromagnetic"}, "notes_on_the_results": {"notes": ["The free electrons' plasma energy is 4.46 eV (4.5 along a, 4.1 along b and 4.7 along c). The plasmon is given for light polarised along c, where the crystal conducts best. That polarisation's ε₁ first rises through zero at 0.91 eV, but with an ε₂ of 21 that is too damped to count as a plasmon. The lowest zero that is sharp, or has little loss, is the plasmon at 9.29 eV.", "Up to 8 eV, the mean ε₂ of the transitions between bands has a local peak of 29 at 2.5 eV. For light polarised along c, the ε₂ of the transitions between bands is already over 1 at 0.3 eV, the lowest energy that is looked at, so no onset is given. A clear window, in which it stays under 1 just above the plasmon, is looked for only where the plasmon lies under 5 eV.", "The absorption of a small sphere of it in water has no strong, clear peak between 0.5 and 5 eV, but rises to 50 μm² per μm³ by 5 eV. The sphere's plasmon needs ε₁ near −3.5 and a small ε₂.", "From 2.70 eV to 3.33 eV, ε₁ is negative for one polarisation and positive for another, and that is the widest of several such stretches. But to count as hyperbolic it has to be larger in size than ε₂ in both, and no such range is 0.05 eV wide. Within that stretch it comes nearest at 2.99 eV, where ε is −2.7 + 27i along a, 2.8 + 28i along b and −0.22 + 21i along c."]}, "run_times": {"this_property": ["r²SCAN single point with independent-particle optics (4 atoms, 3,456 k-points, 79 bands, k·p interpolation between the k-points, spin-polarised): 2.0 min on 16 vCPUs (AMD EPYC)."]}}